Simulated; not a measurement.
{"compound": "Au(C9H18N2)(hmds)", "formula": "C15H36AuN3Si2", "g_per_mol": 511.6, "ligands_with_charges_guessed_from_their_bond_lengths": {"C9H18N2": "CC(C)N1[C-]=[N+](C(C)C)CC1, bound by 1 C", "hmds": "C[Si](C)(C)[N-][Si](C)(C)C, bound by 1 N"}, "crystal": "The start is a measured structure (at 200 K, Griffiths et al., 2015, doi:10.1021/acs.chemmater.5b02712; COD 4003189). As it's used here, it's in C2/c and is made of molecules, with 2 C15H36AuN3Si2 in a primitive cell.", "method": "Plane-wave PAW DFT in VASP 6.6.1, at 520 eV, without spin–orbit coupling. rev-vdW-DF2 relaxed the crystal, with its cell and in its starting symmetry unless a mode at Γ proved clearly unstable, and the free molecule. r²SCAN-D4, r²SCAN+rVV10 and, in all but the dearest crystals, PBE0-D4 are single points on those structures. The compound is taken to stay this crystal and to evaporate whole: melting, other crystal forms, the loss of a ligand and decomposition weren't calculated, so a value doesn't show that it can be sublimed. Each molecule is in a cube that keeps it over 9 Å from its images, with a dipole correction. The crystal's k-mesh is 2×2×2 for its energies, in a primitive cell of 10.1×11.6×11.6 Å, and repeats over at least 10.5 Å for its relaxation. PBE0's exact exchange is cut off at 7 Å in both phases. No larger or smaller molecule was tried in the vapour. Every method shares rev-vdW-DF2's harmonic vibrations. The crystal has no thermal expansion or disorder, which overstates the entropy of sublimation and the pressure. The gas is ideal, with one conformer and any mirror image. Above its melting point the real pressure is the liquid's, which is lower. The vibrations come from finite differences, of 0.007 Å in the gas and 0.007 Å in the crystal, in a cell of 228 atoms at one k-point, with Phonopy and no dipole–dipole correction. Imaginary modes count as real, and none as under 8 cm⁻¹. By our own approximation, each group that can turn has a weak further spring, so that its entropy tends to a free rotor's and doesn't grow without limit.", "known_errors": ["In a check against measurements, rev-vdW-DF2 met our marks for enthalpies and temperatures, but missed our mark for changes between like compounds. They're mostly halides, carbonyls, cyclopentadienyls and β-diketonates, with no amide or alkoxide. Some vibrations, single points and gases' shapes were redone after its first scores.", "On 69 measured crystals the enthalpy's mean error was 13% in rev-vdW-DF2, 13% in r²SCAN-D4, 19% in r²SCAN+rVV10 and 11% in PBE0-D4, with biases of +8%, +3%, +17% and +3%. Part of that is the measurements', as two of one compound differ by 13% on average, in the 39 that have several. In rev-vdW-DF2 the change between 92 like pairs was off by 14 kJ/mol (81% of its mean size), with the right sign in 40 of the 53 changes of 10 kJ/mol or more.", "On 29, the kelvins at which a measured pressure is reached were off by 8%, 12%, 8% and 12%, in that order of methods, and the pressures by a mean 1.0, 1.6, 1.0 and 1.7 powers of ten. For the 16 metal-organics, hypothetical packings included, log10 of the calculated pressure over the measured one averaged +1.2, +1.9, +0.1 and +2.4, and 9 M(acac)3's entropies of sublimation were 12 to 20% too high, which r²SCAN+rVV10's high enthalpies offset.", "Hypothetical packings were off by 24% in 25 enthalpies and 15% in 6 temperatures, in rev-vdW-DF2. The worst temperature, ZrBr4's, was off by -44%.", "A second DFT program, our DFT code, repeated 44 early crystals' static energies on the same structures. It differed by a mean 1.5% in r²SCAN+rVV10, but was always lower in rev-vdW-DF2: by 4 to 7% for compounds with carbon, and by up to 18% for halides.", "In small crystals, 680 eV (six tested) or finer grids (five) moved the static energies by 0.6% at most. Another 3 Å on the least vacuum and the mesh's least repeat (eleven) moved them by up to 0.3%, or 2% in SbI3. A larger cell for the vibrations moved six crystals' entropies by up to 1.6%, and their lowest optical modes by up to 7%, but in 39 whose first cell had forces of over 0.04 eV/Å it moved the entropy by up to 6%, and in 17 of those a low mode by 10 to 58%. ", "For a random 30 early molecules of over 35 atoms, a longer search of the gas's shapes, from another seed, gained at most 0.6 kJ/mol (0.3% of the static energy). "], "spin": {"net_unpaired_electrons": "0", "about": "No other spin of the crystal's own molecule was calculated."}, "sublimation": [{"change": "Au(C9H18N2)(hmds), crystal → Au(C9H18N2)(hmds), gas", "static_energy_kJ_per_mol": {"rev-vdW-DF2": 149.1, "r²SCAN-D4": 135.1, "r²SCAN+rVV10": 151.1, "PBE0-D4": 131.4, "range": "19.7 kJ/mol, 14% of their mean size"}, "enthalpy_at_298_K_kJ_per_mol": {"rev-vdW-DF2": 144.6, "r²SCAN-D4": 130.6, "r²SCAN+rVV10": 146.6, "PBE0-D4": 126.9, "range": "19.7 kJ/mol, 14% of their mean size"}, "entropy_at_298_K_and_1_bar_J_per_mol_K": 272, "zero_point_change_kJ_per_mol": -4.5}], "vapour_pressure_over_the_crystal": {"°C": [25, 125, 175, 225], "log10_Pa": {"r²SCAN-D4": [-3.7, 2.1, 3.9, 5.4], "r²SCAN+rVV10": [-6.5, 0.0, 2.1, 3.8], "PBE0-D4": [-3.0, 2.5, 4.4, 5.8]}, "K_at_which_it_is_133_Pa_(1_Torr)": {"rev-vdW-DF2": 443, "r²SCAN-D4": 400, "r²SCAN+rVV10": 450, "PBE0-D4": 388, "range": "62 K, 15% of their mean size"}}, "parts_of_the_first_static_energy_kJ_per_mol": {"parting_the_rigid_molecules_in_rev-vdW-DF2": 158.4, "their_relaxing_in_the_gas_in_rev-vdW-DF2": -9.3, "the_D4_term_of_r²SCAN-D4": 85.6, "the_D4_term_of_PBE0-D4": 136.7}, "in_rev-vdW-DF2": {"mean_bonds_Å": {"measured": {"Au–C": 1.98, "Au–N": 2.039}, "relaxed_crystal": {"Au–C": 1.995, "Au–N": 2.044}, "gas": {"Au–C": 1.983, "Au–N": 2.023}}, "crystal": {"density_g_per_cm3": 1.622, "short_contacts_between_molecules_Å": {"H···H": 2.23, "C···H": 2.95, "N···H": 2.84, "Au···C": 3.89}, "lowest_optical_modes_at_Γ_cm-1": "20 23 32 32 34 41 41 42 53 54 59 62", "space_group": "C2/c", "hall_symbol": "-C 2yc", "cell_Å_and_degrees": [19.533, 12.426, 10.066, 90.0, 120.944, 90.0], "fractional_sites": "Au 0.0000 0.3586 0.2500; Si 0.9092 0.1405 0.2043; N 0.0640 0.5826 0.2911; N 0.0000 0.1941 0.2500; C 0.0000 0.5192 0.2500; C 0.2081 0.6190 0.4259; C 0.1387 0.5275 0.1648; C 0.0400 0.6962 0.2536; C 0.1409 0.5432 0.3175; C 0.3306 0.6649 0.9942; C 0.8712 0.2009 0.3267; C 0.4126 0.4904 0.2390; H 0.2070 0.6354 0.5323; H 0.2040 0.6963 0.3685; H 0.2660 0.5828 0.4581; H 0.0926 0.4685 0.0908; H 0.1971 0.4983 0.1876; H 0.1252 0.6038 0.0999; H 0.0332 0.7174 0.1404; H 0.0839 0.7505 0.3427; H 0.1495 0.4641 0.3743; H 0.3490 0.6296 0.9167; H 0.2723 0.6300 0.9640; H 0.8213 0.2519 0.9691; H 0.9116 0.1789 0.4493; H 0.8681 0.2894 0.3191; H 0.3111 0.6704 0.2908; H 0.4237 0.4439 0.1587; H 0.3545 0.4643 0.2215; H 0.4587 0.4685 0.3584"}, "gas": {"Au(C9H18N2)(hmds)": {"search": "The learned potential OrbMol-v2 relaxed 48 shaken starts, with any groups turned, and no other isomer tried. DFT relaxed the shape that it has in the crystal's start, and the potential's lowest. The second ended lower, by 2.8 kJ/mol.", "ligand_atoms_at_bonding_distance": "Au has 1 C and 1 N", "dipole_D": 8.86, "symmetry_within_0.3_Å": {"symmetry_number": 1, "is_chiral": true}, "lowest_modes_cm-1": "13 17 30 35 40 46 48 63 81 92 97 117", "structure_Å": "Au -0.026 -0.076 0.030; Si -2.015 2.181 1.177; Si -1.562 1.854 -1.881; N 1.630 -2.151 1.399; N 2.156 -1.958 -0.725; N -1.414 1.374 -0.227; C 1.341 -1.495 0.251; C 2.082 -0.714 3.368; C 0.844 -2.921 3.606; C 1.088 -2.726 -2.826; C 3.292 -1.458 -2.856; C 2.844 -2.968 1.251; C 2.917 -3.131 -0.269; C 1.132 -1.718 2.710; C 1.954 -1.660 -2.149; C -1.379 3.959 1.290; C -1.470 1.302 2.758; C -3.904 2.234 1.218; C -1.829 0.353 -2.998; C -0.008 2.746 -2.487; C -3.026 3.014 -2.169; H 2.259 0.142 2.699; H 3.050 -1.176 3.618; H 1.641 -0.335 4.302; H 0.176 -3.637 3.103; H 0.355 -2.584 4.531; H 1.769 -3.446 3.895; H 0.130 -2.838 -2.296; H 1.596 -3.703 -2.852; H 0.875 -2.433 -3.864; H 3.899 -0.698 -2.341; H 3.118 -1.119 -3.888; H 3.871 -2.394 -2.911; H 2.758 -3.926 1.781; H 3.724 -2.423 1.643; H 3.947 -3.124 -0.652; H 2.422 -4.063 -0.601; H 0.183 -1.205 2.486; H 1.402 -0.705 -2.149; H -0.277 3.970 1.335; H -1.680 4.557 0.414; H -1.762 4.470 2.189; H -1.820 0.257 2.775; H -0.372 1.301 2.861; H -1.891 1.812 3.642; H -4.323 2.843 0.403; H -4.259 2.661 2.171; H -4.321 1.217 1.127; H -0.969 -0.336 -2.961; H -2.719 -0.214 -2.681; H -1.973 0.659 -4.049; H 0.180 3.653 -1.889; H 0.878 2.097 -2.385; H -0.092 3.047 -3.545; H -3.985 2.518 -1.950; H -3.045 3.327 -3.227; H -2.971 3.929 -1.557"}}}, "doubts": ["Some of these results are doubtful; see the notes after them."], "notes_on_the_results": {"doubts": ["Free Au(C9H18N2)(hmds) has 1 mode under 15 cm⁻¹ in size. Unless it's only a group's turning, such a mode swings too far in the harmonic model, and each may overstate the pressure two to four times."]}, "run_times": ["r²SCAN single point on a molecule, to choose its spin, in VASP (57 atoms): 63 s on 16 vCPUs (AMD EPYC).", "rev-vdW-DF2 relaxation of a crystal and its cell in VASP (114 atoms): 384 s on 16 vCPUs (AMD EPYC).", "rev-vdW-DF2 force constants of a crystal by finite differences in VASP, 4 runs (228 atoms): 2,823 to 3,152 s each on 32 vCPUs (AMD EPYC, Intel Xeon).", "phonons and free energies from the force constants, in Phonopy (114 atoms): 5 s on 4 vCPUs (AMD EPYC).", "single points on a crystal, up to r²SCAN+rVV10, in VASP (114 atoms): 509 s on 16 vCPUs (AMD EPYC).", "single points on a crystal, up to PBE0, in VASP (114 atoms): 3,901 s on 16 vCPUs (AMD EPYC).", "rev-vdW-DF2 single point on a molecule in its crystal's shape, in VASP (57 atoms): 178 s on 16 vCPUs (AMD EPYC).", "a search of a molecule's shapes, with the learned potential OrbMol-v2 (57 atoms): 199 s on 8 vCPUs (Intel Xeon).", "rev-vdW-DF2 relaxation of a molecule in VASP, 2 runs (57 atoms): 938 to 1,819 s each on 16 vCPUs (AMD EPYC).", "rev-vdW-DF2 force constants of a molecule by finite differences in VASP, 11 runs (57 atoms): 1,880 to 3,085 s each on 16 vCPUs (AMD EPYC).", "single points on a molecule, up to r²SCAN+rVV10, in VASP (57 atoms): 811 s on 16 vCPUs (AMD EPYC).", "single points on a molecule, up to PBE0, in VASP (57 atoms): 197 s on 16 vCPUs (AMD EPYC)."]}